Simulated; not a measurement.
{"formula": "AgHg2AlTe4", "space_group": "I-42m", "property": "Raman spectrum", "method": {"name": "harmonic modes at Γ, from force constants by displacements in r²SCAN+rVV10, and Born charges and Raman tensors by perturbation theory in r²SCAN, with Placzek's formula for a powder's areas at 532 nm and 300 K, off resonance", "program": "The DFT code, with our own scripts for the modes, their symmetries and their areas", "known_error": "In our tests on 40 insulators, half of 110 measured Raman lines were met within 1.4%, and nine in ten within 7%."}, "notes": ["Strongest means of largest area. Widths aren't calculated, and a narrow line may stand taller.", "Stability away from Γ wasn't calculated.", "The values leave out spin–orbit coupling.", "The remaining notes are on the crystal's structure and ground state.", "The ground state's two gaps alone don't show whether spin–orbit coupling has inverted the bands.", "r²SCAN+rVV10 puts Cu's and Ag's filled d levels too high, so such a compound's gap is typically 0.6 to 1.1 eV too narrow, and can close.", "With spin–orbit coupling a gap in r²SCAN+rVV10 is usually too narrow, unless the bands are inverted, so it needn't be nearer the real one than the gap without."], "caution": "Some of these results are doubtful; see the notes after them.", "values": {"lines_allowed_by_symmetry": 14, "strongest_line_cm-1": null, "strongest_line_percent_of_area": null, "strongest_line_efficiency_1e-9_per_cm_per_sr": null, "total_efficiency_1e-9_per_cm_per_sr": null, "lines": [{"frequency_cm-1": 20, "symmetry": "E", "area_percent_of_strongest": null, "kinetic_energy_and_motion": "Hg 36%, Te 34%, Ag 29%"}, {"frequency_cm-1": 24, "symmetry": "B1", "area_percent_of_strongest": null, "kinetic_energy_and_motion": "Hg 82%, Te 18%"}, {"frequency_cm-1": 41, "symmetry": "E", "area_percent_of_strongest": null, "kinetic_energy_and_motion": "Hg 65%, Te 30%"}, {"frequency_cm-1": 54, "symmetry": "B2", "area_percent_of_strongest": null, "kinetic_energy_and_motion": "Ag 58%, Te 32%"}, {"frequency_cm-1": 100, "symmetry": "E", "area_percent_of_strongest": null, "kinetic_energy_and_motion": "Ag 36%, Te 31%, Hg 30%"}, {"frequency_cm-1": 104, "symmetry": "B2", "area_percent_of_strongest": null, "kinetic_energy_and_motion": "Hg 57%, Te 40%"}, {"frequency_cm-1": 124, "symmetry": "A1", "area_percent_of_strongest": null, "kinetic_energy_and_motion": "Te 100%"}, {"frequency_cm-1": 129, "symmetry": "E", "area_percent_of_strongest": null, "kinetic_energy_and_motion": "Te 77%, Hg 22%"}, {"frequency_cm-1": 130, "symmetry": "B2", "area_percent_of_strongest": null, "kinetic_energy_and_motion": "Te 68%, Ag 30%; stretches Ag–Te"}, {"frequency_cm-1": 137, "symmetry": "E", "area_percent_of_strongest": null, "kinetic_energy_and_motion": "Te 67%, Ag 24%; stretches Ag–Te"}, {"frequency_cm-1": 141, "symmetry": "A1", "area_percent_of_strongest": null, "kinetic_energy_and_motion": "Te 100%"}, {"frequency_cm-1": 149, "symmetry": "B1", "area_percent_of_strongest": null, "kinetic_energy_and_motion": "Te 82%, Hg 18%"}, {"frequency_cm-1": 291, "symmetry": "B2", "area_percent_of_strongest": null, "kinetic_energy_and_motion": "Al 88%; stretches Al–Te"}, {"frequency_cm-1": 301, "symmetry": "E", "area_percent_of_strongest": null, "kinetic_energy_and_motion": "Al 88%; stretches Al–Te"}], "optical_modes_by_where_symmetry_allows_them": {"Raman": "2A1 + 2B1", "Raman and infrared": "4B2 + 6E", "neither Raman nor infrared": "A2"}, "mean_electronic_permittivity": 10.5}, "structure": {"cell": {"a": 6.433, "c": 12.531}, "sites": [["Ag", "2a", 0, 0, 0], ["Hg", "4d", 0, 0.5, 0.25], ["Al", "2b", 0, 0, 0.5], ["Te", "8i", 0.2401, 0.2401, 0.3834]], "relaxed_in": "r²SCAN+rVV10", "starting_structure": "a calculated one from the Alexandria database"}, "ground_state": {"method": "r²SCAN+rVV10", "program": "dft", "energy_above_hull_meV_per_atom": 2, "magnetic_order": "none"}, "notes_on_the_results": {"notes": ["In r²SCAN+rVV10 the least direct gap is only 0.54 eV, which is too small for us to rely on a response of third order. So the lines' areas are unsettled, and nothing that rests on them counts as a value.", "Its lines under 50 cm⁻¹ aren't counted among the strongest, in the shares or in the efficiencies. They lie close to the laser's own line, and their areas go nearly as the inverse square of an unsure frequency. As calculated, and in percent of the strongest line above 50 cm⁻¹, those areas are 371 at 20, under 1 at 24 and 140 at 41 cm⁻¹.", "By the unsettled areas, the line of largest area above 50 cm⁻¹, at 124 cm⁻¹ and of symmetry A1, has an efficiency of 5749 × 10⁻⁹ per cm and steradian, and 43% of the area of all the transverse lines above 50 cm⁻¹. Together, they have 13524 in the same unit.", "With a least direct gap of only 0.54 eV in r²SCAN+rVV10, the Raman strengths are rough, and in our test a gap of 1.2 eV gave ZnO the wrong strongest line. They grow fast as a gap narrows, so any error in the gap shows in them, and a laser of 2.33 eV that is near the real gap, or above it, gives other strengths, by resonance.", "Polar modes are given at their transverse frequencies, with only the Raman area that is scattered within about 15 cm⁻¹ of those. Their longitudinal and oblique waves scatter at other frequencies, up to 309 cm⁻¹, and are left out of the lines, the total and the shares."]}, "run_times": {"this_property": ["r²SCAN+rVV10 finite-difference Γ-point phonons with their ground state, 2 runs (8 atoms): 58 s (147 k-points) and 3.7 min (600 k-points) on 16 vCPUs (AMD EPYC).", "r²SCAN DFPT permittivity and Born charges with their ground state (8 atoms, 147 k-points, 147-point k-mesh for the density and further k-points of its own for the field's response): 45 s on 16 vCPUs (AMD EPYC).", "r²SCAN DFPT Raman tensors and χ⁽²⁾ with their ground state (8 atoms, 4×4×4 k-mesh, 7×7×7 k-mesh for the density and further k-points of its own for the field's response): 46 min on 16 vCPUs (AMD EPYC).", "Together these used 14 vCPU-hours."]}}